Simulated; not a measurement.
{"formula": "Cs2Hg(NO3)2", "space_group": "C2/m", "property": "relaxed structure and formation energy", "method": {"name": "r²SCAN", "program": "dft", "known_error": "On oxides and halides in our tests, it missed measured formation enthalpies by 0.07 eV per atom and volumes by 1% on average. Its competing phases and elements may have used any of our builds. Put on one zero, their energies agreed within 0.13 meV per atom in nine of ten, but about one magnetic run in fifty ended in another state."}, "notes": ["A learned potential took the relaxation's first steps, and DFT finished it. No distortion of lower symmetry was looked for, except any that an order of spins or orbitals brings, so the crystal may be unstable against one.", "The values with spin–orbit coupling rest on a further run, with no atom moved. All the others leave it out.", "The hull is built from a list of measured and predicted phases of these elements, in the same method. Most of those were relaxed by a learned potential and then loosely by DFT, which in a few left the potential's cell as it was.", "A label such as O1 counts that element's sites, in the structure's order.", "The formation energy is relative to bcc Cs, solid Hg, N₂ molecules and O₂ molecules.", "Our list of phases has no other structure of this formula, so none was compared.", "The gap in r²SCAN is typically 20 to 30% too narrow, by our tests."], "structure": {"cell": {"a": 11.435, "b": 5.708, "c": 8.227, "beta": 119.95}, "sites": [["Cs", "4i", 0.2069, 0, 0.7217], ["Hg", "2a", 0, 0, 0], ["N", "4i", 0.4929, 0, 0.2986], ["O", "4i", 0.3693, 0, 0.1779], ["O", "8j", 0.0547, 0.3097, 0.3578]], "relaxed_in": "r²SCAN", "before_relaxation": {"source": "a calculated one from the Alexandria database", "space_group": "C2/m", "cell": {"a": 11.759, "b": 5.838, "c": 8.4, "beta": 120.08}, "sites": [["Cs", "4i", 0.2042, 0, 0.7156], ["Hg", "2a", 0, 0, 0], ["N", "4i", 0.4897, 0, 0.2938], ["O", "4i", 0.3662, 0, 0.1833], ["O", "8j", 0.0517, 0.3114, 0.3481]]}}, "values": {"formation_energy_eV_per_atom": -0.926, "energy_above_hull_meV_per_atom": 49, "cohesive_energy_eV_per_atom": 3.51, "band_gap_eV": 3.44, "gap_is_direct": false, "least_direct_gap_eV": 3.68, "density_g_per_cm3": 4.21, "volume_Å3_per_atom": 21.15, "magnetic_order": "none", "formation_energy_with_spin_orbit_eV_per_atom": -0.918, "band_gap_with_spin_orbit_eV": 3.42, "least_direct_gap_with_spin_orbit_eV": 3.66, "dimensions_of_bonding": 3, "is_polar": false, "nearest_neighbours_Å": {"N–O": 1.25, "Cs–O": 3.15, "Hg–O": 3.22}, "neighbours": {"Cs": "9 O at 3.15 to 3.29 Å", "Hg": "10 O (4 at 3.22, 2 at 3.72 and 4 at 3.83 Å)", "N": "3 O (2 at 1.25 and 1 at 1.26 Å)", "O1": "1 N at 1.26 Å, 3 Cs (2 at 3.21 and 1 at 3.25 Å) and 3 Hg (1 at 3.72 and 2 at 3.83 Å)", "O2": "1 N at 1.25 Å, 3 Cs (1 at 3.15, 1 at 3.25 and 1 at 3.29 Å) and 1 Hg at 3.22 Å"}, "shortest_distances_of_other_pairs_Å": {"Cs–N": 3.52, "Hg–N": 3.79}, "lowest_mixture_of_other_formulas": [{"formula": "CsNO3", "space_group": "P3_1", "share_of_atoms": 0.909, "formation_energy_eV_per_atom": -1.072}, {"formula": "Hg", "share_of_atoms": 0.091}], "energy_above_that_mixture_meV_per_atom": 49}, "notes_on_the_results": {"notes": ["Through its 10 O, Hg shares edges with 6 Hg and 4 N, and corners with 2 N. Through its 3 O, N shares edges with 2 Hg, and a corner with 1 Hg. That count leaves out Cs.", "No moments survive from a start with parallel spins.", "The band gap is indirect, from the zone-boundary point k = (0.5, 0.5, −0.5) to the zone-boundary point k = (1, 0, −0.5). The least direct gap lies at the zone-boundary point k = (1, 0, −0.5). Here k is in the reciprocal axes of the conventional cell."]}, "run_times": {"relaxation_and_ground_state": ["The learned potential PET-MAD, first guess at the structure, which DFT may not use (11 atoms): 13 s on 4 vCPUs (AMD EPYC).", "r²SCAN single point, 3 runs (11 atoms): from 9 s (30 k-points) to 56 s (192 k-points) on 4 vCPUs (Intel Xeon), summing to 78 s.", "r²SCAN relaxation (11 atoms, 45 k-points, 6 steps): 35 s on 4 vCPUs (Intel Xeon).", "r²SCAN single point with band energies (11 atoms, 45 k-points, bands at 91 k-points): 11 s on 16 vCPUs (Intel Xeon).", "r²SCAN single point with band energies, 2 runs (11 atoms, 45 k-points): 24 s (bands at 75 k-points) and 31 s (bands at 44 k-points) on 4 vCPUs (Intel Xeon).", "r²SCAN+SOC single point with band energies (11 atoms, 30 k-points, bands at 12 k-points): 16 s on 16 vCPUs (Intel Xeon).", "Together these used 19 vCPU-minutes."]}}